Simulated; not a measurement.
{"formula": "Ba2OsO6", "space_group": "Fm-3m", "property": "relaxed structure and formation energy", "method": {"name": "r²SCAN", "program": "dft", "known_error": "On oxides and halides in our tests, it missed measured formation enthalpies by 0.07 eV per atom and volumes by 1% on average. Its competing phases and elements may have used any of our builds. Put on one zero, their energies agreed within 0.13 meV per atom in nine of ten, but about one magnetic run in fifty ended in another state."}, "notes": ["A learned potential took the relaxation's first steps, and DFT finished it. No distortion of lower symmetry was looked for, except any that an order of spins or orbitals brings, so the crystal may be unstable against one.", "The values with spin–orbit coupling rest on a further run, with no atom moved. All the others leave it out.", "The hull is built from a list of measured and predicted phases of these elements, in the same method. Most of those were relaxed by a learned potential and then loosely by DFT, which in a few left the potential's cell as it was.", "In our tests the cohesive energies of 22 transition metals missed by 0.4 eV per atom on average, and a compound carries its elements' errors in proportion.", "The formation energy is relative to bcc Ba, hcp Os and O₂ molecules.", "The gap in r²SCAN is typically 20 to 30% too narrow, by our tests."], "values": {"formation_energy_eV_per_atom": -2.081, "energy_above_hull_meV_per_atom": 42, "cohesive_energy_eV_per_atom": 5.33, "band_gap_eV": 1.38, "gap_is_direct": false, "least_direct_gap_eV": 1.42, "density_g_per_cm3": 6.73, "volume_Å3_per_atom": 15.37, "magnetic_order": "none", "formation_energy_with_spin_orbit_eV_per_atom": -2.081, "band_gap_with_spin_orbit_eV": 1.34, "least_direct_gap_with_spin_orbit_eV": 1.39, "dimensions_of_bonding": 3, "is_polar": false, "nearest_neighbours_Å": {"Os–O": 1.85, "Ba–O": 2.91}, "neighbours": {"Ba": "12 O at 2.91 Å [BaO₁₂ cuboctahedron]", "Os": "6 O at 1.85 Å [OsO₆ octahedron]", "O": "1 Os at 1.85 Å and 4 Ba at 2.91 Å"}, "shortest_distances_of_other_pairs_Å": {"Ba–Os": 3.55}, "lowest_mixture_of_other_formulas": [{"formula": "Ba11Os4O24", "space_group": "I4_1/a", "share_of_atoms": 0.619, "formation_energy_eV_per_atom": -2.364, "structure_is_from": "the Materials Project"}, {"formula": "BaOsO5", "space_group": "R32", "share_of_atoms": 0.333, "formation_energy_eV_per_atom": -1.731, "structure_is_from": "our own calculations"}, {"formula": "O2", "space_group": "C2/m", "share_of_atoms": 0.048, "formation_energy_eV_per_atom": -0.028, "structure_is_from": "the Materials Project"}], "energy_above_that_mixture_meV_per_atom": -39}, "structure": {"cell": {"a": 8.21}, "sites": [["Ba", "8c", 0.25, 0.25, 0.25], ["Os", "4a", 0, 0, 0], ["O", "24e", 0.225, 0, 0]], "relaxed_in": "r²SCAN", "before_relaxation": {"source": "a calculated one, made by putting other elements into a structure from the Materials Project or the Crystallography Open Database and relaxing it with the learned potential PET-OMat", "space_group": "Fm-3m", "cell": {"a": 8.318}, "sites": [["Ba", "8c", 0.25, 0.25, 0.25], ["Os", "4a", 0, 0, 0], ["O", "24e", 0.2257, 0, 0]]}}, "notes_on_the_results": {"notes": ["Through its 12 O, Ba shares faces with 6 Ba and 4 Os, and corners with 12 Ba. Through its 6 O, Os shares faces with 8 Ba.", "The crystal lies 42 meV per atom above another structure of this formula, one from our own calculations in space group P-3m1. That structure has a formation energy of −2.123 eV per atom and 14.3 Å³ per atom, and is listed with 9 atoms in its primitive cell. On its own mesh of k-points, that structure's gap is 1.5 eV in r²SCAN.", "The relaxed crystal is itself among the listed phases, one from OQMD.", "No moments survive from a start with parallel spins.", "The band gap is indirect, from Γ to X. The least direct gap lies at X."]}, "run_times": {"relaxation_and_ground_state": ["The learned potential PET-MAD, first guess at the structure, which DFT may not use (9 atoms): 20 s on 4 vCPUs (AMD EPYC).", "r²SCAN single point, 3 runs (9 atoms): from 7 s (4×4×4 k-mesh, spin-polarised) to 8 s (4×4×4 k-mesh) on 4 vCPUs, summing to 23 s.", "r²SCAN relaxation (9 atoms, 4×4×4 k-mesh, 5 steps): 6 s on 4 vCPUs (Intel Xeon 6975P-C).", "r²SCAN single point with band energies, 3 runs (9 atoms, 4×4×4 k-mesh): from 4 s (bands at 11 k-points) to 12 s (bands at 33 k-points) on 4 vCPUs, summing to 26 s.", "r²SCAN+SOC single point with band energies (9 atoms, 4×4×4 k-mesh, bands at 9 k-points): 10 s on 4 vCPUs (Intel Xeon 6975P-C).", "Together these used 5.7 vCPU-minutes."]}}